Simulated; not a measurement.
{"material": "amorphous SiO₂/largely crystalline HfO₂ with an oxide layer of 75% Pa and 25% Eu", "family": "dipole layers between amorphous silica and largely crystalline hafnia", "design": {"dopant": "Pa", "codopant": "Eu", "share": 25}, "added_cations_1e14_per_cm2": {"Eu": 1.81, "Pa": 5.44}, "method": "Learned potentials made this structure. NEP89 quenched the two films, and PET-MAD relaxed them, and then, with every mass set to 25 u, melted the middle of the stack at 5000 K, held it at 3200 K for 4.5 ps, cooled it to 1400 K in 9 ps and then to 100 K, and relaxed it. r²SCAN in VASP at 420 eV (PAW, Γ point, dipole correction) then relaxed it for up to 12 steps, towards 0.12 eV/Å. Atoms tagged 0 stayed where the potentials put them, and those tagged 2 moved as one body. A threshold shift is the vacuum step of a blank, which is the same stack with a layer of HfO₂, less this stack's. The learned potential is poor for open 4f shells, so it melted Y in place of Eu, and only the DFT relaxation tells the two apart. There Eu is trivalent, with its 4f electrons held in the core, so their levels are left out of the gap. Our DFT code has no PAW file of Eu, Gd or Yb with 4f in the core, so VASP calculated these cells. The undoped ones are our DFT code's.", "check_against_measurements": "This method missed its check: for six elements, differences between mean shifts were 0.32 V off, where 0.25 was allowed and predicting no change gives 0.44. That supports a large change's direction, and not its size. The other quantities are unchecked. No measured shift was compared for Eu. No measured shift was compared for Pa.", "limits": "There is no silicon channel, gate metal or fixed charge, and the layer was put at the interface by hand. The potentials have no explicit long-range electrostatics. PET-MAD's energies favour large dipoles more than r²SCAN's do, so it probably exaggerates differences between layers. The slab's free faces can set its gap. The melt's height is fixed by an assumed volume for each oxide, which the added thickness mostly repeats.", "note": "This is one small glass. Its step scatters from glass to glass by 0.6 to 1.2 V, depending on the layer, so only the mean of many is a prediction. A state's shares are of its weight inside VASP's PAW spheres, and another division would give other shares.", "zero_of_the_shifts": "The blank only adds HfO₂ to HfO₂, which should shift nothing, yet its vacuum step lies 0.26 ± 0.05 V from that of the stack with no layer, for an unknown cause. So the zero of these shifts is unsure by about that much, and those from the blank were mostly more negative than the measured ones.", "threshold_shift_of_all_cells_V": {"mean": -0.34, "standard_error": 0.055, "cells": 128, "mean_from_the_stack_with_no_layer": -0.075}, "r2SCAN": {"vacuum_step_hafnia_less_silica_eV": -1.007, "slab_gap_eV": 2.837, "highest_filled_state_shares": {"O": 0.87, "Si": 0.01, "Hf": 0.02, "Pa": 0.09, "Eu": 0.01}, "lowest_empty_state_shares": {"O": 0.03, "Si": 0.0, "Hf": 0.01, "Pa": 0.96, "Eu": 0.0}, "threshold_shift_V": -0.77, "largest_force_left_eV_per_angstrom": 0.08, "dopants": {"Eu": {"effective_coordination_number": 6.66, "oxygen_bond_angstrom": 2.347, "share_of_its_oxygens_on_Si": 0.47, "share_of_its_oxygens_on_Hf": 0.47}, "Pa": {"effective_coordination_number": 4.97, "oxygen_bond_angstrom": 2.145, "share_of_its_oxygens_on_Si": 0.23, "share_of_its_oxygens_on_Hf": 0.7}}, "Si_O_Si_bridges": 41, "oxygens_on_one_Si": 14, "O_O_bonds": 0}, "structure_from_the_learned_potentials": {"cell_angstrom": [10.5, 10.5, 30.0], "elements": "O O Si O Si Si Si O O O O Si O O O O O O O Si O Si O Si O Si Si O O Si O Si O O O O O Si O O Si O Si Si O O Si O O O O Si Si O O O Si O Si O O O O O O O O Si O Si Si O O O O O Hf O O Hf Hf Hf O O Hf O O O O O Hf O O Hf Hf Hf Hf O O O O O Hf O Hf O O O Hf O O O O O O O Hf Hf Hf Hf Hf O Hf Hf O O O O O O Hf O O Hf O O O Hf O O Hf O O O O O O Pa Pa O O Pa O O O O O O Eu O Pa O O Pa O O O Pa Eu O", "tags": "10101110010010010110101010010010010000111011101000000100111001110110001011212111111121122221121212111121122121122222111111212111111121111221111111111111111111111111111111", "positions_angstrom": [[3.693, 1.24, 9.993], [4.858, 1.587, 7.663], [4.767, 6.541, 9.518], [4.294, 5.002, 6.741], [2.45, 2.856, 13.181], [4.91, 0.77, 10.956], [6.339, 1.831, 13.216], [9.667, 4.363, 6.145], [8.791, 8.791, 8.289], [4.976, 1.654, 12.314], [9.619, 6.216, 7.809], [8.195, 3.984, 6.766], [4.112, 5.246, 10.265], [8.882, 0.385, 5.194], [7.023, 5.058, 6.41], [10.214, 2.422, 15.692], [2.601, 3.229, 5.929], [8.559, 6.484, 15.726], [6.314, 0.933, 10.142], [2.325, 1.642, 6.03], [1.861, 1.392, 13.243], [7.65, 1.052, 6.04], [4.689, 9.769, 11.46], [9.894, 7.629, 8.545], [6.663, 8.432, 15.473], [5.708, 5.776, 6.998], [1.197, 8.036, 6.269], [1.474, 4.026, 13.844], [0.794, 8.129, 7.867], [0.125, 5.529, 6.715], [9.693, 4.77, 10.646], [8.999, 10.402, 8.294], [2.305, 1.253, 7.633], [1.947, 9.648, 15.241], [0.942, 1.291, 5.287], [7.701, 0.554, 7.592], [5.988, 5.991, 8.585], [3.509, 1.893, 8.54], [4.276, 3.755, 16.642], [0.145, 9.866, 13.268], [2.986, 4.97, 11.429], [0.524, 9.231, 5.417], [7.33, 5.466, 15.911], [4.414, 8.305, 12.033], [3.71, 2.982, 14.272], [8.339, 3.732, 8.363], [5.56, 7.492, 14.854], [3.242, 3.494, 8.549], [4.696, 9.592, 7.106], [5.389, 7.23, 6.336], [7.774, 2.646, 5.987], [4.857, 0.524, 6.405], [4.173, 8.086, 7.014], [7.079, 4.893, 10.549], [3.883, 7.493, 8.507], [3.593, 0.827, 5.421], [8.312, 4.087, 9.976], [5.395, 7.8, 13.257], [0.115, 6.082, 11.044], [1.544, 5.079, 7.375], [6.196, 0.616, 5.506], [3.722, 5.448, 12.824], [2.748, 3.38, 11.665], [0.009, 6.46, 12.602], [0.556, 6.672, 5.648], [8.884, 0.301, 9.889], [1.672, 5.684, 10.821], [10.387, 0.167, 5.774], [2.803, 8.039, 6.153], [2.924, 4.26, 7.144], [7.799, 1.136, 10.802], [10.269, 0.291, 7.384], [5.099, 2.777, 21.527], [8.6, 0.914, 22.03], [6.174, 4.543, 22.982], [2.66, 9.717, 22.138], [1.899, 6.289, 23.959], [5.18, 6.349, 21.293], [7.848, 4.006, 15.4], [5.782, 6.48, 19.029], [8.462, 8.696, 16.28], [4.154, 1.74, 16.085], [4.944, 1.724, 18.117], [8.576, 8.084, 21.926], [9.584, 1.04, 23.737], [7.766, 2.557, 20.413], [3.106, 0.982, 20.38], [6.172, 1.042, 22.99], [8.37, 2.79, 24.084], [3.229, 8.041, 23.921], [7.062, 6.295, 22.364], [2.881, 8.141, 12.433], [7.373, 10.327, 17.349], [1.899, 9.786, 23.963], [4.122, 8.064, 22.065], [7.063, 2.791, 22.365], [1.746, 2.541, 20.424], [8.368, 6.285, 24.079], [10.27, 8.197, 15.557], [1.673, 6.56, 15.081], [3.964, 5.83, 18.513], [7.28, 10.318, 20.14], [9.586, 4.541, 23.724], [8.978, 7.805, 18.013], [4.281, 3.701, 18.681], [3.225, 1.038, 23.91], [0.148, 2.782, 23.021], [9.659, 1.392, 18.023], [7.062, 9.792, 22.368], [8.51, 4.579, 21.964], [2.747, 6.281, 22.078], [8.368, 9.786, 24.09], [0.147, 6.288, 23.023], [0.146, 9.786, 23.032], [6.172, 8.042, 22.991], [0.859, 4.536, 24.797], [4.164, 4.554, 22.103], [4.176, 1.014, 22.106], [5.906, 10.373, 18.618], [2.124, 6.44, 19.844], [0.664, 0.803, 14.706], [2.122, 1.668, 16.119], [9.584, 8.041, 23.733], [9.454, 7.642, 19.986], [3.227, 4.542, 23.909], [2.032, 9.993, 18.354], [2.354, 2.742, 18.544], [5.411, 8.443, 18.511], [9.564, 4.333, 17.52], [2.969, 4.431, 20.313], [0.641, 2.862, 17.441], [4.466, 10.28, 16.642], [0.859, 1.041, 24.806], [9.193, 0.902, 19.999], [9.13, 0.072, 15.452], [5.95, 4.419, 19.535], [3.253, 8.113, 20.157], [1.898, 2.788, 23.957], [0.858, 8.035, 24.804], [5.126, 9.782, 21.502], [1.595, 9.718, 20.296], [0.588, 0.947, 20.851], [9.981, 9.59, 19.725], [2.718, 2.824, 22.185], [4.133, 7.422, 15.613], [8.369, 2.647, 10.726], [6.06, 1.511, 14.811], [8.404, 4.193, 19.276], [3.029, 8.806, 17.042], [10.153, 7.335, 10.113], [7.357, 2.841, 17.806], [1.027, 8.17, 13.75], [6.035, 5.883, 14.893], [5.166, 7.367, 10.864], [0.869, 7.842, 20.755], [1.807, 7.272, 17.922], [7.458, 0.869, 12.405], [7.623, 6.442, 20.197], [6.048, 5.355, 12.339], [8.075, 5.664, 13.063], [2.987, 4.974, 15.19], [0.02, 5.968, 19.406], [6.824, 3.366, 13.017], [8.155, 1.727, 16.354], [9.686, 2.298, 13.308], [10.399, 3.125, 19.671], [1.555, 4.578, 16.715], [9.114, 4.084, 13.403], [0.015, 6.322, 16.944], [6.792, 5.703, 17.438]]}, "structure_after_r2SCAN": {"cell_angstrom": [10.5, 10.5, 30.0], "elements": "O O Si O Si Si Si O O O O Si O O O O O O O Si O Si O Si O Si Si O O Si O Si O O O O O Si O O Si O Si Si O O Si O O O O Si Si O O O Si O Si O O O O O O O O Si O Si Si O O O O O Hf O O Hf Hf Hf O O Hf O O O O O Hf O O Hf Hf Hf Hf O O O O O Hf O Hf O O O Hf O O O O O O O Hf Hf Hf Hf Hf O Hf Hf O O O O O O Hf O O Hf O O O Hf O O Hf O O O O O O Pa Pa O O Pa O O O O O O Eu O Pa O O Pa O O O Pa Eu O", "tags": "10101110010010010110101010010010010000111011101000000100111001110110001011212111111121122221121212111121122121122222111111212111111121111221111111111111111111111111111111", "positions_angstrom": [[3.727, 1.256, 9.995], [4.858, 1.587, 7.663], [4.8, 6.578, 9.502], [4.294, 5.002, 6.741], [2.562, 2.96, 13.138], [5.006, 0.887, 10.916], [6.414, 1.9, 13.18], [9.667, 4.363, 6.145], [8.791, 8.791, 8.289], [5.04, 1.758, 12.288], [9.619, 6.216, 7.809], [8.195, 3.984, 6.766], [4.204, 5.273, 10.254], [8.882, 0.385, 5.194], [7.023, 5.058, 6.41], [10.358, 2.578, 15.57], [2.601, 3.229, 5.929], [8.662, 6.659, 15.61], [6.393, 1.163, 10.103], [2.325, 1.642, 6.03], [2.024, 1.483, 13.194], [7.65, 1.052, 6.04], [4.948, 9.864, 11.391], [9.894, 7.629, 8.545], [6.782, 8.602, 15.369], [5.708, 5.776, 6.998], [1.197, 8.036, 6.269], [1.578, 4.128, 13.785], [0.794, 8.129, 7.867], [0.125, 5.529, 6.715], [9.846, 4.788, 10.596], [8.999, 10.402, 8.294], [2.305, 1.253, 7.633], [2.053, 9.735, 15.167], [0.942, 1.291, 5.287], [7.701, 0.554, 7.592], [5.988, 5.991, 8.585], [3.509, 1.893, 8.54], [4.44, 3.925, 16.505], [0.284, 9.994, 13.167], [3.053, 5.053, 11.384], [0.524, 9.231, 5.417], [7.496, 5.581, 15.804], [4.575, 8.421, 11.948], [3.836, 3.138, 14.201], [8.339, 3.732, 8.363], [5.716, 7.616, 14.762], [3.242, 3.494, 8.549], [4.696, 9.592, 7.106], [5.389, 7.23, 6.336], [7.774, 2.646, 5.987], [4.857, 0.524, 6.405], [4.173, 8.086, 7.014], [7.232, 4.982, 10.498], [3.883, 7.493, 8.507], [3.593, 0.827, 5.421], [8.436, 4.127, 9.952], [5.56, 7.894, 13.161], [0.216, 6.133, 10.998], [1.544, 5.079, 7.375], [6.196, 0.616, 5.506], [3.76, 5.565, 12.789], [2.822, 3.467, 11.608], [0.174, 6.539, 12.544], [0.556, 6.672, 5.648], [8.913, 0.337, 9.878], [1.776, 5.779, 10.714], [10.387, 0.167, 5.774], [2.803, 8.039, 6.153], [2.924, 4.26, 7.144], [7.878, 1.222, 10.792], [10.269, 0.291, 7.384], [5.31, 2.975, 21.344], [8.806, 1.093, 21.848], [6.386, 4.75, 22.772], [2.883, 9.911, 21.945], [2.111, 6.497, 23.749], [5.387, 6.57, 21.102], [8.006, 4.112, 15.308], [5.958, 6.653, 18.892], [8.601, 8.876, 16.129], [4.291, 1.906, 16.005], [5.165, 1.929, 17.966], [8.778, 8.284, 21.733], [9.796, 1.248, 23.527], [8.037, 2.779, 20.276], [3.311, 1.186, 20.209], [6.384, 1.25, 22.78], [8.582, 2.998, 23.874], [3.441, 8.248, 23.711], [7.274, 6.503, 22.154], [3.039, 8.299, 12.336], [7.522, 10.517, 17.216], [2.112, 9.994, 23.753], [4.333, 8.28, 21.866], [7.275, 2.999, 22.155], [1.966, 2.744, 20.249], [8.58, 6.492, 23.87], [10.342, 8.332, 15.314], [1.833, 6.741, 14.989], [4.172, 6.01, 18.32], [7.494, 10.516, 19.975], [9.798, 4.749, 23.514], [9.182, 8.058, 17.852], [4.507, 3.893, 18.537], [3.437, 1.246, 23.7], [0.36, 2.99, 22.811], [9.878, 1.567, 17.881], [7.275, 10.0, 22.158], [8.728, 4.806, 21.755], [2.96, 6.486, 21.886], [8.58, 9.994, 23.88], [0.359, 6.496, 22.814], [0.358, 9.994, 22.822], [6.384, 8.25, 22.781], [1.072, 4.743, 24.587], [4.385, 4.755, 21.907], [4.393, 1.222, 21.916], [6.075, 10.552, 18.497], [2.306, 6.636, 19.698], [0.756, 0.911, 14.599], [2.249, 1.807, 16.023], [9.797, 8.248, 23.523], [9.645, 7.867, 19.815], [3.439, 4.75, 23.699], [2.183, 10.144, 18.226], [2.584, 2.937, 18.381], [5.618, 8.623, 18.378], [9.759, 4.457, 17.373], [3.182, 4.631, 20.136], [0.864, 3.003, 17.278], [4.583, 10.451, 16.595], [1.071, 1.248, 24.596], [9.408, 1.114, 19.838], [9.304, 0.218, 15.385], [6.133, 4.622, 19.442], [3.444, 8.287, 19.969], [2.11, 2.995, 23.747], [1.07, 8.243, 24.594], [5.333, 9.991, 21.288], [1.767, 9.924, 20.153], [0.795, 1.164, 20.666], [10.174, 9.798, 19.612], [2.944, 3.033, 21.996], [4.281, 7.517, 15.499], [8.526, 2.712, 10.757], [6.146, 1.617, 14.774], [8.682, 4.457, 19.172], [3.196, 8.939, 16.942], [10.162, 7.369, 10.105], [7.622, 2.999, 17.783], [1.162, 8.292, 13.621], [6.2, 6.01, 14.794], [5.254, 7.434, 10.796], [1.059, 8.031, 20.567], [1.966, 7.441, 17.813], [7.508, 0.909, 12.375], [7.836, 6.638, 20.01], [6.19, 5.454, 12.307], [8.291, 5.647, 12.998], [3.166, 5.148, 15.081], [0.133, 6.132, 19.28], [6.974, 3.406, 12.974], [8.332, 1.922, 16.275], [9.806, 2.198, 13.25], [10.632, 3.332, 19.514], [1.755, 4.713, 16.552], [9.275, 4.021, 13.271], [0.183, 6.479, 16.753], [6.985, 5.813, 17.34]]}, "run_times": ["melt and quench of 2 cells with the learned potential PET-MAD, 64 runs (170 atoms): 2,748 to 5,863 s each on 4 vCPUs (AMD EPYC, Intel Xeon).", "r²SCAN relaxation in VASP, 128 runs (170 atoms): 1,240 to 6,112 s each on 16 vCPUs (AMD EPYC, Intel Xeon).", "HSE06 single point in VASP, 4 runs (170 atoms): 1,778 to 3,280 s each on 16 vCPUs (AMD EPYC)."]}